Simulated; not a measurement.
{"formula": "Os", "space_group": "P6_3/mmc", "property": "the elastic constants, and the bulk, shear and Young's moduli", "method": {"name": "small strains, starting from the crystal as relaxed in LDA", "program": "our DFT code", "run_in": "LDA", "as_run": ["Our DFT code strained the relaxed crystal, in LDA."], "in_general": "The cell is strained slightly along each independent direction, its atoms are relaxed, and the elastic constants are read from the stresses, in the ground state's own method and magnetic order. The moduli are Hill's means for a dense polycrystal at 0 K. They say how a perfect crystal gives at first, and nothing of when it yields or breaks. Our DFT code, VASP or ABINIT gives the forces and stresses, and our own scripts fit the constants to them. Outside our DFT code they also relax the atoms, and they correct VASP's stress for its cutoff."}, "notes": ["Our DFT code strained the relaxed crystal, in LDA."], "structure": {"cell": {"a": 2.716, "c": 4.289}, "sites": [["Os", "2c", "1/3", "2/3", 0.25]], "relaxed_in": "LDA", "starting_structure": "a measured one from the Crystallography Open Database"}, "values": {"bulk_modulus_in_GPa": 451, "shear_modulus_in_GPa": 290, "Young's_modulus_in_GPa": 716}, "notes_on_the_results": {"notes": ["Elastic constants in GPa (atoms relaxed under strains of about 2%, x along a and y in the plane of a and b): C₁₁ = 821, C₁₂ = 254, C₁₃ = 249, C₃₃ = 919, C₄₄ = 282.", "A polycrystal, by Hill's mean: bulk modulus 451 GPa, shear modulus 290 GPa, Young's modulus 716 GPa, Poisson's ratio 0.24."]}, "run_times": {"this_calculation": ["Our DFT code, LDA relaxation in a fixed cell for the elastic constants, 2 runs (2 atoms, 17,100 k-points, 1 step): 8 s each on 4 vCPUs (Intel Xeon).", "Our DFT code, LDA relaxation in a fixed cell for the elastic constants, 2 runs (2 atoms, 17,100 k-points, 3 steps): 18 to 60 s each on 16 vCPUs.", "Together these used 22 vCPU-minutes."]}}